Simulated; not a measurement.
{"formula": "RbTl3Np2Se6", "space_group": "C2/m", "property": "orbital make-up of the electronic states", "method": {"name": "r²SCAN+rVV10, with Löwdin's projections of the states", "program": "our DFT code", "known_error": "In our tests on 61 crystals, our DFT code and VASP agreed within 0.05 eV on a centre and 1 point on a share nine times in ten, but another choice of orbitals often changes a share by 10 to 60% of itself, and typically moves a centre by 0.1 eV, or by 0.3 for an early metal's d and 0.7 for a metal's p."}, "notes": ["Our DFT code projects the states on free atoms' orbitals, made orthogonal by Löwdin's method, and our own script averages over energy, so counts and shares are approximate.", "A shell's centre is the mean energy of the middle 80% of its filled states, over all its element's atoms, and its marks are the means around their 10% and 90% points. Its count includes its share of the bonds, so a formally empty shell has one too.", "Energies are from the valence-band top, and states are counted down to −12 eV, or −17 for Rb 4p, Tl 6s, Tl 6p, Np 6d and Se 4p. A shell may have gaps between its marks, so its centre is a mean and needn't be a level. Weight in a distant band can pull a mark far out, and the centre too.", "In reality the 5f states of Np are much changed by spin–orbit coupling and by correlation, which are left out, so their figures are only a rough guide.", "The shares of the highest filled and the lowest empty state are means over any states that are degenerate with them. Those within 0.3 eV can differ, since a flatter band nearby can outweigh that state.", "The rest of the states lies in shells that aren't named, such as most elements' outer s, or in no orbital, as between the atoms. Most metals' empty p shells aren't projected on, so their neighbours' counts and shares take in part of that weight.", "The d shell of Np is wide enough to take in part of the neighbours' states, so its weight in the filled states can be too high.", "These states are calculated without spin–orbit coupling, which would split Rb 4p, Se 4p and Tl 6p.", "The remaining notes are on the crystal's structure and ground state.", "A partly filled 5f shell has several states in r²SCAN, and a calculation can end in one that is up to 0.1 eV per atom above the lowest, with another gap and another ranking of the magnetic orders.", "The ground state's moments on neptunium are the spins alone, without the orbital moments that spin–orbit coupling brings. The real moments on neptunium, and their order, may be quite different, or they may vanish.", "r²SCAN puts the filled 5f levels of neptunium too high and the empty ones too low, so the real gap may be much wider than r²SCAN's.", "With spin–orbit coupling a gap in r²SCAN+rVV10 is usually too narrow, so it needn't be nearer the real one than the gap without.", "r²SCAN+rVV10 can choose the wrong magnetic order, or give one to a crystal that really has none."], "caution": "The crystal's structure or ground state is in some doubt; see the notes after the results.", "structure": {"cell": {"a": 19.61, "b": 4.278, "c": 9.118, "beta": 102.88}, "sites": [["Rb", "2a", 0, 0, 0], ["Tl", "2c", 0, 0, 0.5], ["Tl", "4i", 0.3435, 0, 0.1685], ["Np", "4i", 0.3257, 0, 0.6653], ["Se", "4i", 0.176, 0, 0.557], ["Se", "4i", 0.1834, 0, 0.1298], ["Se", "4i", 0.4643, 0, 0.7205]], "relaxed_in": "r²SCAN+rVV10", "starting_structure": "a calculated one from the Alexandria database"}, "values": {"filled_shells": {"Rb 4p": {"electrons_per_atom": 6.0, "centre_eV": -10.67, "lower_mark_eV": -11.1, "upper_mark_eV": -10.4}, "Tl 6s": {"electrons_per_atom": 1.9, "centre_eV": -4.8, "lower_mark_eV": -6.0, "upper_mark_eV": -1.1}, "Tl 6p": {"electrons_per_atom": 1.0, "centre_eV": null, "lower_mark_eV": null, "upper_mark_eV": -1.5}, "Np 6d": {"electrons_per_atom": 2.3, "centre_eV": null, "lower_mark_eV": null, "upper_mark_eV": -1.4}, "Np 5f": {"electrons_per_atom": 3.9, "centre_eV": -1.32, "lower_mark_eV": -2.2, "upper_mark_eV": -0.7}, "Se 4p": {"electrons_per_atom": 4.5, "centre_eV": -2.28, "lower_mark_eV": -4.1, "upper_mark_eV": -1.0}}, "shares_within_0.3_eV_of_the_valence_band_top_percent": {"Se 4p": 53, "Tl 6s": 18, "Np 5f": 17, "Np 6d": 7, "Tl 6p": 1, "the rest": 4}, "shares_within_0.3_eV_of_the_conduction_band_bottom_percent": {"Np 5f": 79, "Se 4p": 12, "Np 6d": 4, "Tl 6p": 2, "Tl 6s": 1, "the rest": 2}, "shares_of_the_highest_filled_state_percent": {"Se 4p": 61, "Tl 6s": 17, "Np 5f": 15, "Np 6d": 3, "Tl 6p": 1, "the rest": 3}, "shares_of_the_lowest_empty_state_percent": {"Np 5f": 80, "Se 4p": 10, "Np 6d": 4, "Tl 6p": 3, "the rest": 3}}, "ground_state": {"method": "r²SCAN+rVV10", "program": "our DFT code", "energy_above_hull_meV_per_atom": 49, "magnetic_order": "antiferromagnetic"}, "notes_on_the_results": {"notes": ["Part of Tl 6p lies far down, among the s bands, which pull its lower mark down to −12.4 eV, and can pull its centre too, which comes out at −4.05 eV, so neither is given as a value.", "Part of Np 6d lies far down, among the s bands, which pull its lower mark down to −12.6 eV, and can pull its centre too, which comes out at −3.94 eV, so neither is given as a value.", "The highest energy at which Rb 4p holds most of the states is −10.36 eV, with no empty range between that and the next filled states.", "The remaining notes are on the crystal's structure and ground state.", "The ground state's band edges weren't searched for again with spin–orbit coupling, so its gap with that may be too wide."]}, "run_times": {"this_property": ["Our DFT code, r²SCAN+rVV10 single point with density of states (24 atoms, 147 k-points, 676-point k-mesh for the density of states, spin-polarised): 15 min on 32 vCPUs (Intel Xeon)."]}}